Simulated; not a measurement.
{"formula": "Pt9Cu3B5", "space_group": "P-62m", "property": "Bader charges", "method": {"name": "r²SCAN, with Bader's analysis of the density", "program": "our DFT code", "known_error": "In our tests on over 100 crystals, our DFT code's and VASP's mean charges of an element differed by 0.01 e in the median, and by about 0.3 e at most, in perchlorates, where our DFT code's match a calculation with all the electrons."}, "notes": ["Sites are numbered by element in the order of the structure's list, and are given only where an element's atoms differ by 0.05 e or more.", "A Bader charge is not an oxidation state: in a salt it's usually smaller, and in an alloy it also counts how the atoms share the space.", "Our own script averages the atoms' charges, and gives any maximum of the density on a bond between two like atoms of a non-metal or metalloid to those atoms.", "Electrons between the atoms, as in an electride, count as an atom's unless the density has a maximum there.", "The values leave out spin–orbit coupling."], "structure": {"cell": {"a": 9.046, "c": 2.95}, "sites": [["Pt", "3f", 0.1769, 0, 0], ["Pt", "6k", 0.1955, 0.7338, 0.5], ["Cu", "3f", 0.4574, 0, 0], ["B", "2c", "1/3", "2/3", 0], ["B", "3g", 0.811, 0, 0.5]], "relaxed_in": "r²SCAN", "starting_structure": "a calculated one from the Materials Project"}, "values": {"mean_charges_e": {"Pt": -0.35, "Cu": 0.43, "B": 0.37}, "charges_of_unlike_sites_e": {"Pt1": -0.31, "Pt2": -0.37}, "mean_basin_volumes_Å3": {"Pt": 16.3, "Cu": 10.5, "B": 6.2}}, "ground_state": {"method": "r²SCAN", "program": "our DFT code", "energy_above_hull_meV_per_atom": 10, "magnetic_order": "none"}, "run_times": {"this_property": ["Our DFT code, r²SCAN single point with Bader charges (17 atoms, 612 k-points): 3.9 min on 4 vCPUs (Intel Xeon)."]}}